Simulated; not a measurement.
{"formula": "Pu2Rh3Ga", "space_group": "R-3m", "property": "electric field gradients and quadrupole couplings", "method": {"name": "r²SCAN", "program": "dft", "known_error": "In our tests on 74 crystals, none a known magnet or with a U, 83 quadrupole couplings lay typically 10% from the measured ones, but small ones can be far off, and in four salts with nearly degenerate d orbitals Fe's Mössbauer splittings were mostly 1.6 to 3 times too large."}, "notes": ["The gradients are for atoms at rest. Vzz is the tensor's principal value of largest size. A coupling is the size of eQVzz/h, for the isotope's tabulated quadrupole moment Q (Stone, IAEA, INDC(NDS)-0833, 2021).", "Spin–orbit coupling is left out, which can move the gradients at and beside Pu. In our tests it moved some heavy elements' by next to nothing, and Bi's in Bi₂Se₃ by over half.", "The remaining notes are on the crystal's structure and ground state.", "A partly filled 5f shell has several states in r²SCAN, and a calculation can end in one that is up to 0.1 eV per atom above the lowest, with another gap and another ranking of the magnetic orders. In our tests, r²SCAN's volumes for metals with moments on plutonium ran from 6% too small to 10% too large.", "The ground state's moments on plutonium are the spins alone, without the orbital moments that spin–orbit coupling brings. The real moments on plutonium, and their order, may be quite different, and in many such metals they vanish.", "DFT can miss strong correlation in the 5f bands of plutonium, so the real states at the Fermi level may be quite different.", "r²SCAN can give a metal moments that are too large, or that the real one lacks, and can choose the wrong order."], "caution": "Some of these results are doubtful; see the notes after them.", "structure": {"cell": {"a": 5.61, "c": 11.771}, "sites": [["Pu", "6c", 0, 0, 0.3729], ["Rh", "9d", 0.5, 0, 0.5], ["Ga", "3a", 0, 0, 0]], "relaxed_in": "r²SCAN", "starting_structure": "a calculated one from the Alexandria database"}, "values": {"sites": {"Pu": {"Vzz_1e21_V_per_m2": null}, "Rh": {"Vzz_1e21_V_per_m2": -10.3, "asymmetry": 0.98}, "Ga": {"Vzz_1e21_V_per_m2": -7.63, "asymmetry": 0.06, "Vzz_axis": "along c", "isotope": "69Ga", "quadrupole_coupling_size_MHz": 31.6, "highest_NQR_line_MHz": 15.8}}}, "ground_state": {"method": "r²SCAN", "program": "dft", "energy_above_hull_meV_per_atom": 0, "magnetic_order": "ferromagnetic", "kind_of_order_is_decided_in_this_method": false}, "notes_on_the_results": {"notes": ["In 10²¹ V/m², Vzz comes out as +23.3 (asymmetry 0.22) at Pu. That isn't given as a value, since the f shell may be partly filled, and this calculation can't be relied on for which of its orbitals are filled.", "By Löwdin's projections, Ga's p orbital along the axis of Vzz holds 0.83 electrons, and the two across it 0.69 each on average. These counts move charge from anions to cations, so they compare only between sites with like neighbours, and to about 0.03 electron. In our tests an imbalance of under 0.2 electron followed the gradient poorly.", "At Rh, a coarser mesh of k-points may change the gradient by up to a quarter, or by 0.04 × 10²¹ V/m² where it is small.", "The gradients are those of the magnetic state, whose order, uneven filling of the orbitals or slight distortion can give a site a gradient or an asymmetry that the structure's symmetry forbids. Where it makes a site's atoms differ, the largest is given. Vzz runs from −10.3 to −9.8 at Rh. An NQR line leaves out the hyperfine field of that order, which would split it.", "Where the asymmetry is near 1, Vzz's sign and axis say little.", "The remaining notes are on the crystal's structure and ground state.", "A distortion to a lower symmetry strains the crystal by up to 0.3% and shifts atoms by up to 0.02 Å, which is averaged out in the structure that is given.", "Spin–orbit coupling takes the ground state's density of states at the Fermi level from 0.75 to 1.20 per eV per atom. So large a change may come from a sharp peak, and is then unreliable."]}, "run_times": {"this_property": ["r²SCAN single point with electric field gradients (24 atoms, 420 k-points, spin-polarised): 28 min on 16 vCPUs (Intel Xeon).", "r²SCAN single point with electric field gradients (24 atoms, 210 k-points, spin-polarised): 25 min on 32 vCPUs (Intel Xeon).", "r²SCAN single point with electric field gradients, with its SCF unconverged (24 atoms, 210 k-points, spin-polarised): 21 min on 16 vCPUs (Intel Xeon).", "r²SCAN single point (24 atoms, 432 k-points, spin-polarised): 34 min on 16 vCPUs (Intel Xeon).", "Together these used 36 vCPU-hours."]}}